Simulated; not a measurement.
{"formula": "C7H7ClCuN", "space_group": "P2_1/c", "property": "electric field gradients and quadrupole couplings", "method": {"name": "r²SCAN+rVV10", "program": "dft", "known_error": "In our tests on 74 crystals, 83 quadrupole couplings of various elements lay typically 10% from the measured ones, and within 25% four times in five, though small ones can be far off."}, "notes": ["The gradients are for atoms at rest. Vzz is the tensor's principal value of largest size. A coupling is the size of eQVzz/h, for the isotope's tabulated quadrupole moment Q (Stone, IAEA, INDC(NDS)-0833, 2021). A site's number counts its element's sites in the structure's order.", "Our tests had no ²H, and no ¹⁴N in a molecule. Where water or a CH₃, NH₃ or NH₄ group turns, a measured coupling is an average, and can be far smaller.", "The remaining notes are on the crystal's structure and ground state.", "r²SCAN binds monovalent Cu in halides too weakly against divalent Cu and the metal, by 0.3 to 0.5 eV for each Cu atom in our tests against measurement. So it makes the real CuCl, CuBr and CuI unstable, and halides with less Cu too stable.", "r²SCAN+rVV10 puts Cu's and Ag's filled d levels too high, so such a compound's gap is typically 0.6 to 1.1 eV too narrow, and can close."], "caution": "Some of these results are doubtful; see the notes after them.", "values": {"sites": {"N": {"Vzz_1e21_V_per_m2": -5.9, "asymmetry": 0.06, "isotope": "14N", "quadrupole_coupling_size_MHz": 2.92, "highest_NQR_line_MHz": 2.23}, "H1": {"Vzz_1e21_V_per_m2": 2.82, "asymmetry": 0.07, "isotope": "2H", "quadrupole_coupling_size_MHz": 0.195, "highest_NQR_line_MHz": 0.15}, "H2": {"Vzz_1e21_V_per_m2": 2.83, "asymmetry": 0.08, "isotope": "2H", "quadrupole_coupling_size_MHz": 0.195, "highest_NQR_line_MHz": 0.15}, "H3": {"Vzz_1e21_V_per_m2": 2.81, "asymmetry": 0.09, "isotope": "2H", "quadrupole_coupling_size_MHz": 0.194, "highest_NQR_line_MHz": 0.15}, "H4": {"Vzz_1e21_V_per_m2": 2.83, "asymmetry": 0.06, "isotope": "2H", "quadrupole_coupling_size_MHz": 0.195, "highest_NQR_line_MHz": 0.149}, "H5": {"Vzz_1e21_V_per_m2": 2.77, "asymmetry": 0.06, "isotope": "2H", "quadrupole_coupling_size_MHz": 0.191, "highest_NQR_line_MHz": 0.146}, "H6": {"Vzz_1e21_V_per_m2": 2.91, "asymmetry": 0.05, "isotope": "2H", "quadrupole_coupling_size_MHz": 0.201, "highest_NQR_line_MHz": 0.153}, "H7": {"Vzz_1e21_V_per_m2": 2.91, "asymmetry": 0.06, "isotope": "2H", "quadrupole_coupling_size_MHz": 0.201, "highest_NQR_line_MHz": 0.154}, "Cu": {"Vzz_1e21_V_per_m2": -3.08, "asymmetry": 0.48, "Vzz_axis": "at 21° to its shortest bond (to N)", "isotope": "63Cu", "quadrupole_coupling_size_MHz": 16.4, "highest_NQR_line_MHz": 8.5}, "C1": {"Vzz_1e21_V_per_m2": 2.93, "asymmetry": 0.89}, "C2": {"Vzz_1e21_V_per_m2": 2.65, "asymmetry": 0.09}, "C3": {"Vzz_1e21_V_per_m2": 3.74, "asymmetry": 0.2}, "C4": {"Vzz_1e21_V_per_m2": 2.72, "asymmetry": 0.07}, "C5": {"Vzz_1e21_V_per_m2": 3.07, "asymmetry": 0.85}, "C6": {"Vzz_1e21_V_per_m2": 2.21, "asymmetry": 0.49}, "C7": {"Vzz_1e21_V_per_m2": 2.42, "asymmetry": 0.19}, "Cl": {"Vzz_1e21_V_per_m2": 8.92, "asymmetry": 0.62, "isotope": "35Cl", "quadrupole_coupling_size_MHz": 17.6, "highest_NQR_line_MHz": 9.36}}}, "structure": {"cell": {"a": 7.858, "b": 9.354, "c": 10.476, "beta": 109.89}, "sites": [["N", "4e", 0.1641, 0.0112, 0.2879], ["H", "4e", 0.036, 0.5717, 0.1352], ["H", "4e", 0.1118, 0.7073, 0.5231], ["H", "4e", 0.198, 0.2195, 0.5852], ["H", "4e", 0.2793, 0.0594, 0.8005], ["H", "4e", 0.341, 0.5646, 0.6971], ["H", "4e", 0.4861, 0.1308, -0.0092], ["H", "4e", 0.5238, 0.2448, 0.1406], ["Cu", "4e", 0.3531, 0.1219, 0.4248], ["C", "4e", 0.0079, 0.5098, 0.2131], ["C", "4e", 0.0721, 0.6463, 0.5963], ["C", "4e", 0.1076, 0.1455, 0.9073], ["C", "4e", 0.1449, 0.0649, 0.8072], ["C", "4e", 0.2014, 0.5674, 0.6934], ["C", "4e", 0.2457, 0.2247, 0.0127], ["C", "4e", 0.4315, 0.2085, 0.0436], ["Cl", "4e", 0.3921, 0.5748, 0.1177]], "relaxed_in": "r²SCAN+rVV10", "starting_structure": "a measured one from the Crystallography Open Database"}, "ground_state": {"method": "r²SCAN+rVV10", "program": "dft", "energy_above_hull_meV_per_atom": 216, "magnetic_order": "none"}, "notes_on_the_results": {"notes": ["By Löwdin's projections, Cu's d orbitals hold 9.61 electrons, and dxy + dx²−y² − (dxz + dyz)/2 − dz² is +0.16, with z along the axis of Vzz. These counts move charge from anions to cations, so they compare only between sites with like neighbours, and to about 0.03 electron. A positive imbalance makes Vzz more positive, but uneven p orbitals, which aren't counted, often outweigh it.", "Where the asymmetry is near 1, Vzz's sign and axis say little."]}, "run_times": {"this_property": ["r²SCAN+rVV10 single point with electric field gradients (68 atoms, 48 k-points): 27 s on 16 vCPUs (AMD EPYC).", "r²SCAN+rVV10 single point (68 atoms, 48 k-points): 49 s on 16 vCPUs (AMD EPYC).", "Together these used 20 vCPU-minutes."]}}